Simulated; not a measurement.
{"formula": "AgPdAsO6", "space_group": "P-31c", "property": "magnetic ground state among collinear orders", "method": {"name": "r²SCAN", "program": "dft", "known_error": "On insulators without a U in our tests, it told rightly whether a magnet has a net moment or is an antiferromagnet in 124 of 135, missed measured ordered moments by 0.4 μB on average, and gave an order to 9 of 22 that really have none. Its competing phases and elements may have used any of our builds. Put on one zero, their energies agreed within 0.13 meV per atom in nine of ten, but about one magnetic run in fifty ended in another state."}, "notes": ["The moments are spins alone, and a site's is that within a sphere whose radius is about 0.4 of its atom's shortest bond."], "caution": "Some of these results are doubtful; see the notes after them.", "values": {"magnetic_order": "antiferromagnetic", "kind_of_order_is_decided_in_this_method": false, "net_moment_μB_per_formula_unit": 0.0, "site_moments_μB": {"Ag": [0.58, -0.58], "O": [0.11, -0.11]}, "list_of_orders": [{"order": "the ground state's order (spins opposed in all of the Ag–Ag pairs at 4.57 Å and none at 5.01 Å)", "energy_meV_per_magnetic_atom": -72}, {"order": "spins opposed in half of the Ag–Ag pairs at 4.57 Å and none at 5.01 Å", "energy_meV_per_magnetic_atom": -37}, {"order": "spins opposed in half of the Ag–Ag pairs at 4.57 Å and 2/3 at 5.01 Å", "energy_meV_per_magnetic_atom": -25}, {"order": "spins opposed in none of the Ag–Ag pairs at 4.57 Å and 2/3 at 5.01 Å", "energy_meV_per_magnetic_atom": -18.7}, {"order": "parallel spins", "energy_meV_per_magnetic_atom": 0}]}, "structure": {"cell": {"a": 5.002, "c": 9.12}, "sites": [["Ag", "2b", 0, 0, 0], ["Pd", "2c", "1/3", "2/3", 0.25], ["As", "2d", "2/3", "1/3", 0.25], ["O", "12i", 0.0197, 0.3772, 0.6353]], "relaxed_in": "r²SCAN", "starting_structure": "a calculated one from the Alexandria database"}, "ground_state": {"method": "r²SCAN", "program": "dft", "energy_above_hull_meV_per_atom": 92}, "notes_on_the_results": {"notes": ["By their coarse meshes of k-points, the list's energies can be several meV off.", "The magnetic order is undecided, since the states that were compared may fill their orbitals differently. The values are for the one that ends lowest. Spins are opposed in all of the Ag–Ag pairs at 4.56 Å and in none at 5.00 Å. The spins form alternating (001) layers, 4.6 Å apart.", "This is the lowest state found from 14 collinear starts. The list's distances and energies, per Ag, are from rougher runs with fewer k-points, on the structure relaxed from parallel spins. With the two compared states relaxed and with the full k-points, this state lies 73 meV per Ag below parallel spins. The list leaves out further states, from −15.4 up.", "The starting structure's symmetry leaves electrons in a partly filled degenerate level, which this order's lower symmetry splits. Parallel spins weren't found with it split alike, so the difference between the two isn't a coupling of spins alone.", "Without a U, the gap in r²SCAN of a compound with moments on an open d shell can be several times too narrow."]}}